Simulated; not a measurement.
{"formula": "La4Ni2Al5", "space_group": "P2/m", "property": "relaxed structure and formation energy", "method": {"name": "r²SCAN", "program": "dft", "known_error": "On alloys and other crystals with few anions or none in our tests, it missed measured formation enthalpies by 0.05 eV per atom and volumes by 1.5% on average. Its competing phases and elements may have used any of our builds. Put on one zero, their energies agreed within 0.13 meV per atom in nine of ten, but about one magnetic run in fifty ended in another state."}, "notes": ["The hull is built from a list of measured and predicted phases of these elements, in the same method. Most of those were relaxed by a learned potential and then loosely by DFT, which in a few left the potential's cell as it was.", "In our tests the cohesive energies of 22 transition metals missed by 0.4 eV per atom on average, and a compound carries its elements' errors in proportion.", "The states at the Fermi level are averaged over about 0.1 eV.", "A label such as La1 counts that element's sites, in the structure's order.", "The formation energy is relative to double hcp La, ferromagnetic fcc Ni and fcc Al.", "Our list of phases has no other structure of this formula, so none was compared."], "caution": "Some of these results are doubtful; see the notes after them.", "structure": {"cell": {"a": 7.263, "b": 3.809, "c": 9.458, "beta": 93.17}, "sites": [["La", "2m", 0.2582, 0, 0.5522], ["La", "2m", 0.3394, 0, 0.1316], ["Ni", "2n", 0.4306, 0.5, 0.3573], ["Al", "1b", 0, 0.5, 0], ["Al", "2n", 0.0611, 0.5, 0.2968], ["Al", "2n", 0.2881, 0.5, 0.8339]], "relaxed_in": "r²SCAN", "before_relaxation": {"source": "a guess, made by putting other elements into a known structure and scaling its cell", "space_group": "P2/m", "cell": {"a": 7.781, "b": 3.503, "c": 9.431, "beta": 94.68}, "sites": [["La", "2m", 0.2989, 0, 0.5663], ["La", "2m", 0.3112, 0, 0.1658], ["Ni", "2n", 0.4275, 0.5, 0.3719], ["Al", "1b", 0, 0.5, 0], ["Al", "2n", 0.043, 0.5, 0.337], ["Al", "2n", 0.352, 0.5, 0.862]]}}, "values": {"formation_energy_eV_per_atom": -0.299, "energy_above_hull_meV_per_atom": 237, "cohesive_energy_eV_per_atom": 4.21, "band_gap_eV": 0.0, "states_at_fermi_level_per_eV_per_atom": 0.71, "unenhanced_sommerfeld_coefficient_mJ_per_K2_per_mol_of_atoms": 1.68, "density_g_per_cm3": 5.13, "volume_Å3_per_atom": 23.75, "magnetic_order": "none", "dimensions_of_bonding": 3, "is_polar": false, "nearest_neighbours_Å": {"Al–Al": 2.69, "Ni–Al": 2.71, "La–Ni": 2.91}, "neighbours": {"La1": "4 Ni (2 at 2.97 and 2 at 3.04 Å), 6 Al (2 at 3.27, 2 at 3.34 and 2 at 3.38 Å) and 4 La (1 at 3.70, 2 at 3.81 and 1 at 3.83 Å)", "La2": "2 Ni at 2.91 Å (82° apart), 8 Al at 3.24 to 3.40 Å and 3 La (1 at 3.50 and 2 at 3.81 Å)", "Ni": "2 Al at 2.71 and 2.80 Å, 1 Ni at 2.83 Å and 6 La (2 at 2.91, 2 at 2.97 and 2 at 3.04 Å)", "Al1": "4 Al (2 at 2.69 and 2 at 2.82 Å) and 4 La at 3.30 Å", "Al2": "1 Ni at 2.71 Å, 2 Al at 2.76 and 2.82 Å and 6 La (2 at 3.24, 2 at 3.34 and 2 at 3.38 Å)", "Al3": "2 Al at 2.69 and 2.76 Å, 1 Ni at 2.80 Å and 6 La (2 at 3.27, 2 at 3.31 and 2 at 3.40 Å)"}, "lowest_mixture_of_other_formulas": [{"formula": "LaAl", "space_group": "Cmcm", "share_of_atoms": 0.364, "formation_energy_eV_per_atom": -0.466, "structure_is_from": "the Materials Project"}, {"formula": "LaNiAl2", "space_group": "Cmcm", "share_of_atoms": 0.364, "formation_energy_eV_per_atom": -0.611, "structure_is_by_analogy": true}, {"formula": "LaNiAl", "space_group": "C2/m", "share_of_atoms": 0.273, "formation_energy_eV_per_atom": -0.532, "structure_is_from": "OQMD"}], "energy_above_that_mixture_meV_per_atom": 237}, "notes_on_the_results": {"notes": ["DFT reaches this structure both by itself and after a learned potential has taken the relaxation's first steps. No distortion of lower symmetry was looked for, except any that an order of spins or orbitals brings, so the crystal may be unstable against one.", "The crystal's relaxation moved far from the starting structure.", "No lower state came from starting with parallel or opposed spins."]}, "run_times": {"relaxation_and_ground_state": ["The learned potential PET-OMat, first guess at the structure, which DFT may not use (11 atoms): 10 s on 4 vCPUs (AMD EPYC).", "r²SCAN single point, 4 runs (11 atoms): from 12 s (120 k-points, light settings) to 19 s (40 k-points, spin-polarised) on 4 vCPUs (AMD EPYC), summing to 60 s.", "r²SCAN single point, 9 runs: from 8 s (11 atoms, 120 k-points, spin-polarised, light settings) to 21 s (22 atoms, 60 k-points, spin-polarised, light settings) on 16 vCPUs (AMD EPYC), summing to 1.8 min.", "r²SCAN relaxation, 3 runs (11 atoms): from 6 s (60 k-points, 2 steps) to 13 s (144 k-points, 6 steps) on 16 vCPUs (AMD EPYC), summing to 30 s.", "r²SCAN single point with band energies (11 atoms, 168 k-points, bands at 258 k-points): 17 s on 16 vCPUs (AMD EPYC).", "Together these used 46 vCPU-minutes."]}}